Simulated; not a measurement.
{"material": "amorphous SiO₂/largely crystalline HfO₂ with an oxide layer of 75% Pr and 25% Ba", "family": "dipole layers between amorphous silica and largely crystalline hafnia", "design": {"dopant": "Ba", "codopant": "Pr", "share": 75}, "added_cations_1e14_per_cm2": {"Ba": 1.81, "Pr": 5.44}, "method": "Learned potentials made this structure. NEP89 quenched the two films, and PET-MAD relaxed them, and then, with every mass set to 25 u, melted the middle of the stack at 5000 K, held it at 3200 K for 4.5 ps, cooled it to 1400 K in 9 ps and then to 100 K, and relaxed it. r²SCAN in our DFT code at 500 eV (PAW, Γ point, dipole correction) then relaxed it for up to 12 steps, towards 0.12 eV/Å. Atoms tagged 0 stayed where the potentials put them, and those tagged 2 moved as one body. The undoped stacks' and crystalline oxides' values were calculated beforehand in our DFT code, with the same PAW files. A threshold shift is the vacuum step of a blank, which is the same stack with a layer of HfO₂, less this stack's. The learned potential is poor for open 4f shells, so it melted La in place of Pr, and only the DFT relaxation tells the two apart. There Pr is trivalent, with its 4f electrons held in the core, so their levels are left out of the gap.", "check_against_measurements": "This method missed its check: for six elements, differences between mean shifts were 0.32 V off, where 0.25 was allowed and predicting no change gives 0.44. That supports a large change's direction, and not its size. The other quantities are unchecked. No measured shift was compared for Ba. No measured shift was compared for Pr.", "limits": "There is no silicon channel, gate metal or fixed charge, and the layer was put at the interface by hand. The potentials have no explicit long-range electrostatics. PET-MAD's energies favour large dipoles more than r²SCAN's do, so it probably exaggerates differences between layers. The slab's free faces can set its gap. The melt's height is fixed by an assumed volume for each oxide, which the added thickness mostly repeats.", "note": "This is one small glass. Its step scatters from glass to glass by 0.6 to 1.2 V, depending on the layer, so only the mean of many is a prediction. A state's shares are as our DFT code divides it among the atoms, and another division would give other shares.", "caution": "Some of these results are doubtful; see the notes after them.", "zero_of_the_shifts": "The blank only adds HfO₂ to HfO₂, which should shift nothing, yet its vacuum step lies 0.26 ± 0.05 V from that of the stack with no layer, for an unknown cause. So the zero of these shifts is unsure by about that much, and those from the blank were mostly more negative than the measured ones.", "threshold_shift_of_all_cells_V": {"mean": -0.905, "standard_error": 0.081, "cells": 128, "mean_from_the_stack_with_no_layer": -0.641}, "r2SCAN": {"vacuum_step_hafnia_less_silica_eV": -0.686, "slab_gap_eV": 3.816, "highest_filled_state_shares": {"Si": 0.0, "O": 0.92, "Hf": 0.01, "Pr": 0.03, "Ba": 0.04}, "lowest_empty_state_shares": {"Si": 0.0, "O": 0.39, "Hf": 0.61, "Pr": 0.0, "Ba": 0.0}, "threshold_shift_V": -1.335, "largest_force_left_eV_per_angstrom": 0.571, "dopants": {"Ba": {"effective_coordination_number": 6.33, "oxygen_bond_angstrom": 2.734, "share_of_its_oxygens_on_Si": 0.46, "share_of_its_oxygens_on_Hf": 0.46}, "Pr": {"effective_coordination_number": 5.34, "oxygen_bond_angstrom": 2.404, "share_of_its_oxygens_on_Si": 0.61, "share_of_its_oxygens_on_Hf": 0.35}}, "Si_O_Si_bridges": 41, "oxygens_on_one_Si": 14, "O_O_bonds": 0}, "structure_from_the_learned_potentials": {"cell_angstrom": [10.5, 10.5, 30.0], "elements": "Si O Si O Si O Si Si O O O Si O Si O O O Si O O O O Si O Si O O O O Si O O O O O O Si Si Si Si Si O O O O O Si O O O O O O O O O Si O O O Si Si O O O Si O Si O O Si Si O O Hf Hf O O Hf O Hf O O O O Hf Hf O Hf O Hf O O Hf O O O O O Hf O Hf O O O O Hf O O O O Hf O O Hf O O Hf Hf O O Hf O Hf Hf O Hf O O O Hf O O O Hf O O O O O O Hf Hf O Pr O O Pr Ba Pr O O O O Pr Pr O O O O Pr O Ba", "tags": "0101000011111101111111011001100100101110100001111000001000010100110100101212211221211221122211122111212111112212111122111222121212212212221212221111111111111111111", "positions_angstrom": [[3.743, 9.258, 7.523], [4.54, 4.421, 13.366], [0.996, 9.025, 6.682], [5.003, 0.82, 10.844], [5.669, 6.847, 7.689], [3.729, 0.395, 7.737], [1.188, 6.043, 6.362], [9.689, 3.949, 6.131], [7.22, 10.36, 11.544], [3.318, 6.654, 12.132], [9.812, 4.144, 12.857], [8.735, 1.624, 9.551], [1.457, 7.664, 10.556], [0.489, 4.806, 11.962], [6.398, 7.084, 9.114], [3.134, 2.509, 14.216], [2.628, 10.151, 15.883], [8.483, 4.379, 13.786], [0.228, 4.732, 10.313], [8.009, 7.952, 10.865], [7.393, 3.64, 12.75], [1.741, 4.777, 20.477], [3.985, 4.706, 6.484], [8.394, 3.119, 10.167], [3.275, 3.52, 12.896], [5.349, 4.508, 5.558], [6.988, 3.467, 7.392], [9.501, 0.977, 10.798], [1.838, 4.155, 12.531], [10.188, 5.199, 8.796], [9.614, 4.097, 7.758], [1.798, 8.53, 13.195], [8.946, 6.193, 9.081], [3.477, 3.138, 6.722], [0.595, 6.353, 12.473], [4.702, 2.614, 8.804], [1.498, 10.01, 17.023], [5.718, 0.098, 12.139], [4.721, 2.359, 10.432], [4.295, 1.884, 7.419], [7.33, 3.85, 11.142], [2.595, 9.152, 6.374], [4.532, 5.652, 7.734], [8.241, 4.316, 5.425], [0.747, 9.041, 8.292], [3.513, 2.728, 11.451], [1.888, 7.338, 12.108], [4.861, 9.288, 12.565], [7.559, 8.608, 13.401], [8.18, 1.117, 6.387], [0.695, 7.567, 6.015], [9.844, 1.242, 8.397], [0.072, 10.287, 6.193], [0.232, 5.026, 5.545], [1.386, 10.195, 10.511], [2.716, 5.594, 5.958], [6.854, 4.629, 6.24], [5.634, 1.477, 6.607], [7.288, 1.22, 8.798], [5.858, 3.415, 10.791], [9.772, 1.103, 6.745], [8.126, 9.1, 12.004], [5.046, 8.304, 7.186], [3.22, 8.6, 8.916], [7.342, 5.478, 10.984], [7.715, 6.684, 9.957], [6.85, 6.189, 6.75], [1.726, 8.89, 9.578], [0.929, 5.877, 7.973], [10.278, 2.436, 5.947], [0.169, 0.141, 11.55], [7.044, 1.832, 7.302], [6.988, 0.081, 19.188], [3.08, 3.026, 22.562], [5.46, 1.27, 18.679], [1.831, 6.518, 24.148], [5.935, 4.773, 24.572], [1.415, 4.647, 16.979], [2.977, 10.012, 20.433], [0.685, 4.769, 24.575], [1.832, 3.02, 24.148], [4.236, 1.312, 20.871], [8.33, 3.02, 22.562], [5.42, 1.33, 16.702], [9.73, 9.394, 12.114], [9.743, 8.268, 23.044], [7.082, 3.021, 24.149], [4.289, 6.494, 19.028], [2.908, 2.962, 20.444], [0.687, 8.269, 24.568], [4.494, 8.272, 23.044], [5.609, 10.022, 22.759], [4.248, 4.656, 20.846], [5.525, 4.685, 19.102], [5.4, 8.246, 17.223], [0.687, 1.271, 24.571], [8.329, 6.524, 22.562], [9.227, 1.333, 20.834], [1.72, 8.297, 20.641], [5.511, 8.191, 19.166], [3.128, 4.774, 24.52], [8.204, 6.478, 20.349], [0.357, 6.517, 22.759], [0.608, 8.648, 16.902], [4.43, 10.006, 19.022], [1.911, 9.78, 18.618], [8.326, 9.893, 20.437], [9.621, 6.461, 18.797], [0.36, 3.021, 22.758], [3.078, 10.02, 22.56], [7.953, 8.326, 16.12], [9.744, 4.769, 23.045], [1.669, 6.63, 18.745], [4.243, 8.262, 20.911], [0.185, 1.385, 19.168], [1.567, 2.901, 18.853], [8.379, 1.274, 24.52], [1.83, 10.019, 24.145], [0.372, 8.195, 19.086], [1.633, 1.147, 20.582], [0.797, 1.008, 17.157], [9.744, 1.271, 23.044], [5.936, 1.271, 24.574], [7.08, 6.522, 24.147], [8.252, 3.239, 20.447], [3.129, 8.271, 24.519], [2.859, 6.529, 20.459], [3.128, 1.272, 24.513], [9.558, 8.174, 20.838], [8.376, 4.772, 24.517], [4.494, 4.772, 23.045], [9.516, 4.82, 20.892], [8.379, 8.271, 24.52], [8.328, 10.022, 22.563], [0.545, 4.818, 18.809], [5.608, 3.021, 22.76], [3.079, 6.521, 22.562], [5.937, 8.274, 24.571], [7.075, 8.247, 20.481], [0.355, 10.02, 22.758], [6.986, 4.84, 20.658], [4.496, 1.271, 23.043], [7.082, 10.021, 24.149], [5.608, 6.523, 22.757], [5.843, 2.934, 14.913], [8.217, 5.934, 14.07], [5.406, 7.132, 14.873], [7.129, 6.255, 16.343], [3.293, 6.813, 16.516], [6.218, 9.409, 15.401], [5.372, 4.656, 17.005], [0.881, 0.858, 12.766], [5.698, 0.995, 13.51], [6.679, 2.862, 19.195], [2.854, 0.087, 13.519], [5.455, 6.758, 12.739], [8.073, 3.624, 15.157], [9.587, 3.132, 18.902], [9.788, 10.01, 19.048], [4.095, 2.96, 18.752], [2.55, 2.755, 16.722], [6.827, 6.377, 18.752], [9.934, 7.962, 14.525]]}, "structure_after_r2SCAN": {"cell_angstrom": [10.5, 10.5, 30.0], "elements": "Si O Si O Si O Si Si O O O Si O Si O O O Si O O O O Si O Si O O O O Si O O O O O O Si Si Si Si Si O O O O O Si O O O O O O O O O Si O O O Si Si O O O Si O Si O O Si Si O O Hf Hf O O Hf O Hf O O O O Hf Hf O Hf O Hf O O Hf O O O O O Hf O Hf O O O O Hf O O O O Hf O O Hf O O Hf Hf O O Hf O Hf Hf O Hf O O O Hf O O O Hf O O O O O O Hf Hf O Pr O O Pr Ba Pr O O O O Pr Pr O O O O Pr O Ba", "tags": "0101000011111101111111011001100100101110100001111000001000010100110100101212211221211221122211122111212111112212111122111222121212212212221212221111111111111111111", "positions_angstrom": [[3.743, 9.258, 7.523], [4.576, 4.193, 13.105], [0.996, 9.025, 6.682], [4.849, 0.429, 10.505], [5.669, 6.847, 7.689], [3.729, 0.395, 7.737], [1.188, 6.043, 6.362], [9.689, 3.949, 6.131], [7.161, 10.0, 11.08], [3.24, 6.286, 11.721], [9.897, 3.891, 12.806], [8.747, 1.56, 9.549], [1.363, 7.572, 10.438], [0.515, 4.608, 11.887], [6.398, 7.084, 9.114], [3.217, 2.231, 13.941], [2.625, 10.136, 15.459], [8.56, 4.26, 13.667], [0.226, 4.631, 10.25], [7.82, 7.467, 11.178], [7.438, 3.544, 12.667], [1.686, 4.255, 19.901], [3.985, 4.706, 6.484], [8.476, 3.068, 10.115], [3.315, 3.283, 12.681], [5.349, 4.508, 5.558], [6.988, 3.467, 7.392], [9.499, 0.92, 10.81], [1.878, 3.918, 12.358], [10.188, 5.199, 8.796], [9.614, 4.097, 7.758], [1.957, 8.249, 13.038], [8.946, 6.193, 9.081], [3.477, 3.138, 6.722], [0.624, 6.149, 12.391], [4.702, 2.614, 8.804], [1.455, 9.762, 16.517], [5.685, -0.255, 11.764], [4.724, 2.027, 10.324], [4.295, 1.884, 7.419], [7.3, 3.594, 11.067], [2.595, 9.152, 6.374], [4.532, 5.652, 7.734], [8.241, 4.316, 5.425], [0.747, 9.041, 8.292], [3.495, 2.415, 11.288], [1.899, 7.1, 11.918], [4.9, 8.895, 12.173], [7.789, 8.947, 13.373], [8.18, 1.117, 6.387], [0.695, 7.567, 6.015], [9.844, 1.242, 8.397], [0.072, 10.287, 6.193], [0.232, 5.026, 5.545], [1.476, 10.152, 10.517], [2.716, 5.594, 5.958], [6.854, 4.629, 6.24], [5.634, 1.477, 6.607], [7.288, 1.22, 8.798], [6.006, 2.744, 10.891], [9.772, 1.103, 6.745], [8.136, 8.937, 11.827], [5.046, 8.304, 7.186], [3.22, 8.6, 8.916], [7.042, 5.154, 10.679], [7.637, 6.474, 9.943], [6.85, 6.189, 6.75], [1.728, 8.841, 9.559], [0.929, 5.877, 7.973], [10.278, 2.436, 5.947], [0.142, -0.019, 11.477], [7.044, 1.832, 7.302], [6.825, -0.55, 18.684], [3.035, 2.483, 21.971], [5.343, 0.733, 18.197], [1.787, 5.975, 23.557], [5.89, 4.23, 23.981], [1.242, 4.118, 16.409], [2.882, 9.561, 19.869], [0.64, 4.226, 23.984], [1.787, 2.477, 23.557], [4.206, 0.79, 20.262], [8.285, 2.477, 21.972], [5.524, 0.812, 16.22], [9.742, 9.106, 11.629], [9.698, 7.725, 22.453], [7.037, 2.478, 23.558], [4.208, 5.957, 18.455], [2.81, 2.449, 19.875], [0.642, 7.726, 23.978], [4.449, 7.729, 22.453], [5.564, 9.479, 22.168], [4.198, 4.119, 20.267], [5.461, 4.147, 18.561], [5.339, 7.711, 16.745], [0.642, 0.728, 23.98], [8.284, 5.98, 21.971], [9.15, 0.764, 20.244], [1.667, 7.851, 19.874], [5.45, 7.688, 18.682], [3.083, 4.231, 23.929], [8.137, 5.926, 19.801], [0.313, 5.974, 22.168], [0.902, 8.224, 16.47], [4.291, 9.447, 18.428], [1.813, 9.903, 18.108], [8.265, 9.328, 19.853], [9.508, 5.931, 18.19], [0.315, 2.478, 22.167], [3.033, 9.477, 21.97], [8.039, 8.015, 15.986], [9.7, 4.226, 22.454], [1.563, 6.059, 18.159], [4.154, 7.734, 20.347], [0.144, 0.809, 18.652], [1.45, 2.361, 18.331], [8.334, 0.731, 23.929], [1.786, 9.476, 23.554], [0.238, 7.6, 18.443], [1.542, 0.711, 20.2], [0.454, 0.573, 16.491], [9.7, 0.728, 22.454], [5.891, 0.728, 23.983], [7.035, 5.978, 23.556], [8.198, 2.68, 19.86], [3.084, 7.728, 23.928], [2.775, 6.013, 19.849], [3.083, 0.729, 23.922], [9.516, 7.611, 20.254], [8.331, 4.229, 23.926], [4.449, 4.229, 22.454], [9.466, 4.28, 20.299], [8.334, 7.728, 23.929], [8.283, 9.479, 21.972], [0.433, 4.244, 18.237], [5.563, 2.478, 22.169], [3.034, 5.978, 21.971], [5.892, 7.73, 23.98], [7.021, 7.687, 19.996], [0.311, 9.477, 22.168], [6.934, 4.281, 20.096], [4.451, 0.728, 22.452], [7.037, 9.478, 23.558], [5.563, 5.98, 22.166], [5.886, 2.63, 14.665], [8.368, 5.838, 13.782], [5.53, 6.868, 14.415], [7.127, 5.952, 15.931], [3.329, 6.223, 15.932], [6.284, 9.125, 15.169], [5.34, 4.156, 16.448], [0.748, 0.517, 12.831], [5.597, 0.666, 13.102], [6.576, 2.286, 18.696], [2.937, -0.155, 13.118], [5.369, 6.455, 12.303], [8.058, 3.614, 15.059], [9.487, 2.581, 18.322], [9.713, 9.433, 18.458], [3.987, 2.428, 18.146], [2.334, 2.181, 16.177], [6.727, 5.859, 18.27], [9.954, 7.872, 14.284]]}, "notes_on_the_results": {"known_limit": "Where our DFT code holds a lanthanide's 4f shell in the core, it uses pslibrary's PAW files with an added f projector. That projector was set by agreement with VASP, so a repeat in VASP isn't wholly independent. "}, "run_times": ["melt and quench of 2 cells with the learned potential PET-MAD, 64 runs (163 atoms): 4,009 to 5,451 s each on 4 vCPUs (AMD EPYC).", "r²SCAN relaxation in our DFT code, 128 runs (163 atoms): 138 to 1,197 s each on 16 vCPUs (AMD EPYC, Intel Xeon).", "HSE06 single point in our DFT code, 4 runs (163 atoms): 580 to 788 s each on 16 vCPUs (AMD EPYC)."]}